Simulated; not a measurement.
{"formula": "Mg3Rh2IrSn3", "space_group": "P-62m", "property": "plasma frequency and Fermi velocity", "method": {"name": "r²SCAN", "program": "The DFT code and BoltzTraP2 26.3.1", "known_error": "In our tests on 28 metals, its plasma frequencies missed the measured ones by 13% in the median and were mostly too high, most of all in the magnets Fe and FeSn, at 1.7 and 2.6 times the measured."}, "notes": ["BoltzTraP2 interpolated the bands from 285 irreducible k-points. The sums over the Fermi surface are at 300 K, without spin–orbit coupling. The plasma frequency is Drude's, unscreened. All electrons are taken to have one mean free path λ, which isn't calculated. Correlations that make electrons heavier are left out."], "structure": {"cell": {"a": 7.509, "c": 3.241}, "sites": [["Mg", "3f", 0.2794, 0, 0], ["Rh", "2c", "1/3", "2/3", 0], ["Ir", "1b", 0, 0, 0.5], ["Sn", "3g", 0.6276, 0, 0.5]], "relaxed_in": "r²SCAN", "starting_structure": "a calculated one from the Alexandria database"}, "values": {"plasma_frequency_eV": 3.73, "rms_fermi_velocity_1e5_m_per_s": 4.43, "resistivity_times_mean_free_path_1e-16_ohm_m2": 20.2, "lowest_plasma_frequency_eV": 3.05, "highest_plasma_frequency_eV": 4.02, "resistivity_times_mean_free_path_along_best_axis_1e-16_ohm_m2": 19.8, "resistivity_times_mean_free_path_along_worst_axis_1e-16_ohm_m2": 21.0}, "ground_state": {"method": "r²SCAN", "program": "dft", "energy_above_hull_meV_per_atom": 92, "magnetic_order": "none"}, "notes_on_the_results": {"notes": ["The plasma frequency is 4.02 eV in the ab plane and 3.05 along c, with a root mean square of 3.73. On their own k-mesh, these sums have 0.48 states per eV and atom at the Fermi level.", "The resistivity times λ is 19.8 × 10⁻¹⁶ Ω m² in the ab plane and 21.0 along c, with a harmonic mean of 20.2."]}, "run_times": {"this_property": ["r²SCAN single point with band energies, 2 runs (9 atoms, 324 k-points): 18 s (bands at 56 k-points) and 63 s (bands at 132 k-points) on 4 vCPUs (Intel Xeon).", "r²SCAN single point with band energies, 3 runs (9 atoms, 324 k-points): from 17 s (bands at 285 k-points) to 25 s (bands at 320 k-points) on 16 vCPUs (Intel Xeon), summing to 62 s.", "BoltzTraP2, band interpolation and Boltzmann transport, 3 runs (9 atoms, 4 bands): from 6 s (285 irreducible k-points) to 7 s (132 irreducible k-points) on 4 vCPUs (AMD EPYC), summing to 20 s.", "Together these used 23 vCPU-minutes."]}}